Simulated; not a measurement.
{"formula": "Nb2V3W2", "space_group": "C2/m", "property": "Bader charges", "method": {"name": "r²SCAN, with Bader's analysis of the density", "program": "our DFT code", "known_error": "In our tests on over 100 crystals, our DFT code's and VASP's mean charges of an element differed by 0.01 e in the median, and by about 0.3 e at most, in perchlorates, where our DFT code's match a calculation with all the electrons."}, "notes": ["Sites are numbered by element in the order of the structure's list, and are given only where an element's atoms differ by 0.05 e or more.", "A Bader charge is not an oxidation state: in a salt it's usually smaller, and in an alloy it also counts how the atoms share the space.", "Our own script averages the atoms' charges, and gives any maximum of the density on a bond between two like atoms of a non-metal or metalloid to those atoms.", "Electrons between the atoms, as in an electride, count as an atom's unless the density has a maximum there.", "The values leave out spin–orbit coupling."], "structure": {"cell": {"a": 18.229, "b": 4.315, "c": 2.747, "beta": 94.99}, "sites": [["Nb", "4i", 0.2885, 0, 0.8641], ["V", "2a", 0, 0, 0], ["V", "4i", 0.1356, 0, 0.424], ["W", "4i", 0.4316, 0, 0.2921]], "relaxed_in": "r²SCAN", "starting_structure": "a calculated one from the Alexandria database"}, "values": {"mean_charges_e": {"Nb": 0.0, "V": 0.53, "W": -0.8}, "charges_of_unlike_sites_e": {"V1": 0.65, "V2": 0.47}, "mean_basin_volumes_Å3": {"Nb": 17.0, "V": 11.8, "W": 19.1}}, "ground_state": {"method": "r²SCAN", "program": "our DFT code", "energy_above_hull_meV_per_atom": 87, "magnetic_order": "none"}, "run_times": {"this_property": ["Our DFT code, r²SCAN single point with Bader charges (7 atoms, 832 k-points): 18 s on 16 vCPUs (Intel Xeon)."]}}